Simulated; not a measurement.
{"what": "The passage of one Rh atom through monolayer h-BN with no defect, at 6% biaxial tension.", "series": ["Metals through monolayer h-BN with no defect, at 6% biaxial tension (the metal changes)", "Rh through monolayer h-BN with no defect, under biaxial tension (the strain changes)"], "method": "Plane-wave PAW DFT in our DFT code, with a smooth cutoff about 510 eV, Gaussian smearing of 0.01 eV, a dipole correction and a search for lower electronic states at each minimum and top. Structures, and every value that names no other method, are from r²SCAN+rVV10 on Γ alone, at its own lattice constant. The values of HSE06+rVV10, rev-vdW-DF2, RPBE are single points at those structures, and not their own minima or saddles. HSE06's rVV10 has our DFT code's own fitted damping. RPBE has no dispersion. The periodic cell is neutral, with one guest, and the sheet free-standing, with no substrate, metal film or field. Energies are static, with no zero-point or thermal terms, and with collinear spin and no spin–orbit coupling.", "search": "The learned potential PET-MAD-S 1.6 proposed the structures: it dropped the atom on up to ten spots of each face (or of one, where they're alike) and put it at 16 random places in the sheet, all within 2.3 Å of the cell's middle, and relaxed 7 ways through, of which 2 had their minima relaxed in DFT. The minima and tops given here were then relaxed in r²SCAN+rVV10, with every atom free and the cell fixed, the tops by a climbing elastic band. The atom was also dropped on any of the usual sites that those lacked in r²SCAN+rVV10 itself. The path is the lowest over all those hops, which may be joined through copies by symmetry. Hops that looked far lower than the highest weren't climbed. No path was tried on which the atom stays behind in place of one of the sheet's, so a lower route may exist. As the faces are alike, r²SCAN+rVV10 also climbed a band, with no proposal, from one or more of the stops on the lowest path found until then to the same stop turned over, so that the way out could be a copy of the way in.", "lab_check": "The barriers are unchecked, as we found no measured one for a metal's passage through a known opening. Against related measurements, mostly on supported sheets or bulk crystals, r²SCAN+rVV10 missed two of our marks. Taking a top under the free atom's energy plus 0.3 eV as passable, it gave 4 of 5 reported outcomes (3 of them inferred with DFT's help), but not the only one that was blocked, Au at bilayer silica. For K on graphene it gave a binding 46% (0.46 eV) stronger, and a height just over 7% lower, than those on graphite, against marks of 25% and 7%. It met our marks on 6 bond lengths in graphene's holes (1.2% off on average; 4 are EXAFS fits of N-doped carbon powders) and on adatoms' sites and magnetism (5 of 6 right, but not Co's site).", "known_errors": "The search can miss a lower path or minimum. A second one, with other random starts and twice the effort, moved 5 of 58 random cases' barriers by over 0.1 eV: one down by 0.4 eV (53%), and four up by 8 to 14%. Another learned potential led DFT to a barrier over 0.1 eV lower in 2 of 27 (by 4 to 5%), and to such a deeper minimum in 1 of 28 (by 7% of its binding). Cells about twice as large moved 10 barriers by 0.05 eV on average (1.5% of their mean, but 45% of the smallest), and their binding energies by up to 7%, though the cases that depend most on the k-mesh weren't among them. In 4 cases VASP, on the same structures, differed by up to 0.02 eV in the barrier (at most 8%) and up to 0.13 eV in the binding energy (29% of that one).", "definitions": "A minimum counts if the guest has pulled none of the sheet's atoms from its place, or else only where no other was found. A landing is the lowest such one that an atom dropped from that side relaxed into, which can lie within the sheet, or at which the proposed paths stopped at over 0.5 Å from the middle on that side, if the way from there has the same top. A barrier is the path's top over that landing, so it leaves out the energy to get away again afterwards. The binding energy is the free atom's and the empty sheet's, less that of the deepest minimum that counts, which needn't lie on the path. A height is over the sheet's middle plane, as that lies about the atom. The solid metal is fcc Rh.", "empty_sheet": {"cell": "B36N36", "unstrained_lattice_constant_A": 2.499, "faces_are_alike": true, "widest_straight_channel_radius_to_the_nuclei_A": 1.53, "buckling_A": 0.0, "cell_moment_muB": {"r²SCAN+rVV10": 0.0, "HSE06+rVV10": 0.0, "rev-vdW-DF2": 0.0, "RPBE": 0.0}, "highest_filled_and_lowest_empty_level_from_the_upper_vacuum_eV": {"r²SCAN+rVV10": [-6.24, -1.36], "HSE06+rVV10": [-6.78, -1.17]}}, "free_atom_moment_muB": {"r²SCAN+rVV10": 3.0, "HSE06+rVV10": 3.0, "rev-vdW-DF2": 3.0, "RPBE": 3.0}, "energies": {"barrier_from_above_eV": {"r²SCAN+rVV10": 3.15, "HSE06+rVV10": 3.29, "rev-vdW-DF2": 3.35, "RPBE": 3.91}, "binding_energy_eV": {"r²SCAN+rVV10": 1.49, "HSE06+rVV10": 1.39, "rev-vdW-DF2": 1.79, "RPBE": 1.06}, "top_over_the_free_atom_eV": {"r²SCAN+rVV10": 1.66, "HSE06+rVV10": 1.89, "rev-vdW-DF2": 1.56, "RPBE": 2.86}, "deepest_minimum_over_the_solid_metal_eV": {"r²SCAN+rVV10": 4.3}, "top_over_the_solid_metal_eV": {"r²SCAN+rVV10": 7.45}}, "agreement": {"barrier_from_above": "The 4 functionals span 0.76 eV (24% of r²SCAN+rVV10's value), and agree on the sign.", "binding_energy": "The 4 functionals span 0.73 eV (49% of r²SCAN+rVV10's value), and agree on the sign.", "top_over_the_free_atom": "The 4 functionals span 1.30 eV (78% of r²SCAN+rVV10's value), and agree on the sign."}, "rates": {"about": "log₁₀ of the passages a second of an atom at the upper landing, by Arrhenius's law with an assumed, and not calculated, attempt frequency of 10¹³ per second. It leaves out getting away on the far side, and the atom's leaving by easier ways.", "at_100_C": {"r²SCAN+rVV10": -29.5, "HSE06+rVV10": -31.4, "rev-vdW-DF2": -32.2, "RPBE": -39.8, "spread_in_decades": 10.3}, "at_400_C": {"r²SCAN+rVV10": -10.6, "HSE06+rVV10": -11.6, "rev-vdW-DF2": -12.1, "RPBE": -16.3, "spread_in_decades": 5.7}}, "landing_from_above": {"height_A": 1.85, "nearest_neighbours_A": {"N": [2.09], "B": [2.21, 2.23]}, "guest_hirshfeld_moment_muB": 0.93, "guest_bader_charge_e": 0.14, "largest_move_of_a_sheet_atom_A": 0.09, "cell_moment_muB": {"r²SCAN+rVV10": 1.0, "HSE06+rVV10": 1.0, "rev-vdW-DF2": 1.0, "RPBE": 1.0}, "highest_filled_and_lowest_empty_level_from_the_upper_vacuum_eV": {"r²SCAN+rVV10": [-4.49, -3.3], "HSE06+rVV10": [-5.28, -2.61]}}, "top_of_the_path": {"height_A": 0.04, "nearest_neighbours_A": {"B": [1.96, 2.0, 2.14], "N": [1.98, 2.05, 2.12]}, "guest_hirshfeld_moment_muB": 0.7, "guest_bader_charge_e": 0.18, "sheet_bonds_opened": ["B–N from 1.53 to 2.72 Å", "B–N from 1.53 to 2.50 Å", "B–N from 1.53 to 2.80 Å"], "largest_move_of_a_sheet_atom_A": 0.84, "cell_moment_muB": {"r²SCAN+rVV10": 1.0, "HSE06+rVV10": 1.0, "rev-vdW-DF2": 1.0, "RPBE": 1.0}, "highest_filled_and_lowest_empty_level_from_the_upper_vacuum_eV": {"r²SCAN+rVV10": [-5.38, -4.44], "HSE06+rVV10": [-6.13, -3.87]}, "energy_of_bending_the_sheet_alone_eV": 7.5}, "path": {"about": "From above to below, in r²SCAN+rVV10. Energies count from the landing from above, and the images' include the smearing's entropy.", "steps": [{"minimum_eV": 0.0, "height_A": 1.85, "nearest_neighbours_A": {"N": [2.09], "B": [2.21, 2.23]}}, {"hop": "climbed", "top_eV": 2.3, "images_height_A": [1.85, 1.82, 1.75, 1.59, 1.39, 1.17, 0.92], "images_eV": [0.0, 0.03, 0.25, 1.25, 2.04, 2.3, 2.16], "images_cell_moment_muB": [1.0, 1.0, 1.0, 1.0, 1.0, 1.0, 1.0]}, {"minimum_eV": 2.16, "height_A": 0.92, "nearest_neighbours_A": {"B": [1.93, 2.02, 2.37], "N": [2.01, 2.01]}}, {"hop": "climbed", "top_eV": 3.15, "images_height_A": [0.92, 0.74, 0.54, 0.41, 0.35, 0.04, -0.43, -0.76, -0.92], "images_eV": [2.16, 2.54, 3.05, 3.11, 3.09, 3.15, 2.92, 2.32, 2.16], "images_cell_moment_muB": [1.0, 1.0, 1.0, 1.0, 1.0, 1.0, 1.0, 1.0, 1.0]}, {"minimum_eV": 2.16, "height_A": -0.92, "nearest_neighbours_A": {"B": [1.93, 2.02, 2.37], "N": [2.01, 2.01]}}, {"hop": "a copy of another by symmetry", "top_eV": 2.3, "images_height_A": [-0.92, -1.17, -1.39, -1.59, -1.75, -1.82, -1.85], "images_eV": [2.16, 2.3, 2.04, 1.25, 0.25, 0.03, 0.0], "images_cell_moment_muB": [1.0, 1.0, 1.0, 1.0, 1.0, 1.0, 1.0]}, {"minimum_eV": 0.0, "height_A": -1.85, "nearest_neighbours_A": {"N": [2.09], "B": [2.21, 2.23]}}], "higher_paths_tops_eV": [3.28, 3.79]}, "structures": {"about": "Cartesian positions in Å, from r²SCAN+rVV10, of the guest and of 24 of the sheet's atoms about its way.", "cell": [[15.896, 0.0, 0.0], [-7.948, 13.767, 0.0], [0.0, 0.0, 14.0]], "empty": ["B 0.00 1.53 0.00", "N 1.32 0.76 0.00", "B -1.32 3.82 0.00", "N 0.00 3.06 0.00", "B 2.65 -3.06 0.00", "B 1.32 -0.76 0.00", "N 2.65 -1.53 0.00", "B 2.65 1.53 0.00", "N 3.97 0.76 0.00", "B 1.32 3.82 0.00", "N 2.65 3.06 0.00", "B 3.97 -0.76 0.00", "N -3.97 0.76 0.00", "B -2.65 -3.06 0.00", "N -1.32 -3.82 0.00", "B -3.97 -0.76 0.00", "N -2.65 -1.53 0.00", "B -2.65 1.53 0.00", "N -1.32 0.76 0.00", "N -2.65 3.06 0.00", "B 0.00 -3.06 0.00", "N 1.32 -3.82 0.00", "B -1.32 -0.76 0.00", "N 0.00 -1.53 0.00"], "landing_from_above": ["Rh -0.67 0.37 1.85", "B 0.01 1.55 0.08", "N 1.35 0.76 -0.02", "B -1.32 3.83 0.00", "N 0.00 3.09 0.02", "B 2.66 -3.07 -0.01", "B 1.34 -0.77 -0.01", "N 2.66 -1.54 -0.01", "B 2.66 1.53 0.00", "N 3.98 0.76 0.00", "B 1.32 3.83 0.01", "N 2.65 3.06 0.01", "B 3.98 -0.77 -0.01", "N -3.99 0.77 -0.01", "B -2.66 -3.06 0.01", "N -1.32 -3.83 0.01", "B -3.98 -0.78 0.00", "N -2.67 -1.55 0.02", "B -2.69 1.55 -0.03", "N -1.35 0.78 -0.08", "N -2.66 3.07 -0.01", "B 0.01 -3.07 0.00", "N 1.33 -3.83 0.00", "B -1.34 -0.78 0.08", "N 0.02 -1.55 -0.01"], "top_of_the_path": ["Rh -0.17 0.00 0.09", "B 0.40 1.91 0.27", "N 1.54 1.19 0.47", "B -1.33 3.88 -0.02", "N 0.07 3.28 0.08", "B 2.76 -3.22 0.05", "B 1.51 -1.31 0.31", "N 2.84 -1.68 0.11", "B 2.83 1.68 0.17", "N 4.05 0.79 0.06", "B 1.42 3.98 0.04", "N 2.76 3.21 0.05", "B 4.06 -0.78 0.06", "N -4.18 0.78 -0.11", "B -2.72 -3.10 -0.06", "N -1.33 -3.86 0.01", "B -4.19 -0.78 -0.13", "N -2.94 -1.61 -0.24", "B -2.90 1.60 -0.25", "N -1.87 0.71 -0.64", "N -2.70 3.09 -0.08", "B 0.07 -3.26 0.19", "N 1.42 -3.98 0.04", "B -1.93 -0.65 -0.45", "N 0.34 -1.92 0.59"]}, "run_times": ["relaxation with r²SCAN+rVV10 in our DFT code (2 atoms): 4 s on 8 vCPUs (AMD EPYC).", "starting structures, relaxed by the learned potential PET-MAD-S 1.6 (72 atoms): 60 s on 4 vCPUs (AMD EPYC).", "r²SCAN+rVV10 relaxations in our DFT code, with searches for lower electronic states, 9 runs (72 to 73 atoms): 38 to 308 s each on 16 vCPUs (AMD EPYC, Intel Xeon).", "a search for resting places and paths, by the learned potential PET-MAD-S 1.6 (73 atoms): 553 s on 8 vCPUs (AMD EPYC).", "r²SCAN+rVV10 climbing elastic band in our DFT code, with a search for lower electronic states at its top, 4 runs (73 atoms): 346 to 841 s each on 16 vCPUs (AMD EPYC, Intel Xeon).", "single points in our DFT code, with searches for lower electronic states, by r²SCAN+rVV10, rev-vdW-DF2, RPBE, 4 runs (1 to 73 atoms): 53 to 156 s each on 16 vCPUs (AMD EPYC, Intel Xeon).", "HSE06+rVV10 single point in our DFT code, started from r²SCAN+rVV10's, with searches for lower electronic states, 3 runs (1 to 73 atoms): 14 to 25 s each on one H200.", "HSE06+rVV10 single point in our DFT code, started from r²SCAN+rVV10's, with searches for lower electronic states (73 atoms): 35 s on one H100.", "single points in our DFT code, with searches for lower electronic states, by r²SCAN+rVV10 (72 atoms): 28 s on 16 vCPUs (Intel Xeon).", "r²SCAN+rVV10 relaxation of the solid metal in our DFT code (1 atoms): 10 s on 8 vCPUs (AMD EPYC)."]}